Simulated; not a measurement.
{"formula": "In2TiO5", "space_group": "Pnma", "property": "point defect", "of": {"defect": "F on O's site", "site": ["O", "4c", 0.3714, 0.25, 0.1487]}, "method": {"name": "HSE06 supercell at one k-point, with the atoms held where r²SCAN left them after a search in PBEsol, and corrected for its size", "program": "VASP 6.6.1, with our DFT code for the band gap and the permittivities, and pydefect 0.10.1 for the correction", "known_error": "Twenty donors' levels were 0.13 eV from measured ones on average, but the eight deeper than 0.1 eV were 0.3 off and the worst 1.2."}, "notes": ["Charges from +1 to −1 were calculated, in a supercell of 128 atoms whose images lie 10.1 Å apart. There, at one mean-value k-point, away from Γ, VASP relaxed ten defect structures with PBEsol, and then, with r²SCAN, the best at each charge that the defect held. A relaxation stops, often at its first step in the second functional, once it is predicted to gain under 4 meV more in the first or 8 meV in the second, and that gain is counted. One that runs out of steps may have up to 50 meV left. The size correction (after Kumagai and Oba) uses a static permittivity of 18 to 28 by axis. Of three sites it is on the one that is lowest at a charge of +1, by 0.01 and 0.26 eV in PBEsol. Its other charges were started only there, and on another site its levels may differ. Of the five sites that O has, only three were calculated.", "Only the nearest neighbours are listed, so longer bonds may be left out.", "A shallow level's depth isn't the hybrid's own, since the model takes its mass and permittivity from the study in r²SCAN. In such a compound of Ti, HSE06's gap may be too wide as well as too narrow, and the levels' depths err with it.", "The remaining notes are on the crystal's structure and ground state.", "The gap in r²SCAN is typically 20 to 30% too narrow, by our tests."], "caution": "Some of these results are doubtful; see the notes after them.", "structure": {"cell": {"a": 7.277, "b": 3.5, "c": 14.955}, "sites": [["In", "4c", 0.0999, 0.25, 0.0835], ["In", "4c", 0.1725, 0.25, 0.7395], ["Ti", "4c", 0.1088, 0.25, 0.4222], ["O", "4c", 0.2411, 0.25, 0.3195], ["O", "4c", 0.3464, 0.25, 0.4957], ["O", "4c", 0.3714, 0.25, 0.1487], ["O", "4c", 0.4264, 0.25, 0.9545], ["O", "4c", 0.4391, 0.25, 0.6756]], "relaxed_in": "r²SCAN", "starting_structure": "a calculated one from the Materials Project"}, "values": {"host_band_gap_eV": 3.69, "stable_charges": [1, 0], "transition_levels": [{"charges": "+1/0", "above_valence_band_eV": 3.69, "below_conduction_band_eV": 0.0, "kind": "shallow donor"}]}, "ground_state": {"method": "r²SCAN", "program": "our DFT code", "energy_above_hull_meV_per_atom": 0, "magnetic_order": "none"}, "notes_on_the_results": {"notes": ["VASP then ran HSE06 on two of the defect's structures and on the perfect cell, with the atoms held. Those are the states that were stable in r²SCAN or might become so, and the hybrid hasn't tested any other charge. The valence-band top is the perfect cell's highest level, moved by r²SCAN's step from its k-point to the true top, and the gap of 3.7 eV is HSE06's by our DFT code.", "As the Fermi level rises through the gap, the defect's charge goes from +1 to 0. (+1/0) is shallow: no deeper state of its electron was found, and a hydrogen-like model with a calculated band mass of 0.32 free-electron masses binds it by under 0.01 eV. No negative state was found to be stable in the gap.", "Counting from the valence-band top, the study from r²SCAN's energies, in the same gap, has (+1/0) shallow, under 0.01 eV from the conduction-band bottom by a hydrogen-like model.", "At a charge of +1, it has 1 Ti at 2.26 Å, 3 In at 2.30 to 2.36 Å and 4 O at 2.66 to 2.71 Å, where O had 1 Ti at 2.03 Å, 3 In at 2.20 to 2.24 Å and 4 O at 2.72 to 2.76 Å.", "In HSE06 some of the charge is in a band at a charge of 0, so that state is left out.", "At a charge of −1 the extra electrons spread widely from each of the search's usual starting structures that settled in PBEsol, whose conduction band lies too low. So four distorted starting structures were relaxed again at a k-point where that band lies 0.79 eV higher. None gave a settled structure with those electrons localised in the gap. A DX centre isn't ruled out.", "These further numbers aren't settled. A state at a charge of 0 isn't counted, since some of the charge is in a band. If it is counted, then by HSE06's own states, at +1 and 0, (+1/0) lies 0.35 eV inside the conduction band. The energy of so spread an electron depends on the cell. At its one k-point, the perfect crystal's lowest empty level lies 0.53 eV above the conduction-band bottom, and the electron gains up to 0.09 eV by exchange with itself."]}, "run_times": {"this_property": ["Our DFT code, r²SCAN single point (32 atoms, 30 k-points): 18 s on 4 vCPUs (AMD EPYC).", "Our DFT code, HSE06 single point with band energies (32 atoms, 30 k-points, bands at 3 k-points): 3.9 min on 16 vCPUs (AMD EPYC).", "Our DFT code, r²SCAN single point with band energies (32 atoms, 64 k-points, bands at 4 k-points): 13 s on 16 vCPUs (AMD EPYC).", "Our DFT code, r²SCAN DFPT Γ-point phonons, permittivity and Born charges with their ground state (32 atoms, 42 k-points, further k-points of its own for the field's response): 1.8 min on 16 vCPUs (AMD EPYC).", "pydefect, finite-size charge corrections, 12 runs: 2 to 3 s each on 4 vCPUs (Intel Xeon), summing to 27 s.", "Its runs, timed or not, include those on the perfect crystal, and the semilocal search for the defect's structures."]}}